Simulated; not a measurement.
{"material": "amorphous Al₄₀Hf₃₁Nb₂₉ oxide", "nominal_atomic_percent": {"Al": 13.58, "Hf": 10.53, "Nb": 9.85, "O": 66.04}, "how_its_cells_were_made": "The learned potential PET-MAD-S 1.6 cooled 6 melts of about 102 atoms (starting temperature 4100 to 4300 K) at 90 to 95 K/ps, with its pressure corrected to DFT's, to 45% of their starting temperature, and then to 300 K in a few ps. VASP, in r²SCAN+rVV10 without spin, then relaxed each glass's atoms and volume at 0 K. Springs kept the hot anions from pairing. So fast a quench leaves more disorder than a real glass has, and the composition may really crystallise or unmix.", "cell": "Number 2 of 6. One cell's values scatter about the glass's.", "atoms_in_the_cell": {"Al": 14, "Hf": 10, "Nb": 10, "O": 66}, "structure": {"method": "A learned potential's quench, last relaxed in r²SCAN+rVV10 by our DFT code.", "cubic_cell_side_angstrom": 10.604, "positions_angstrom": {"Al": [[1.98, 6.09, 1.62], [1.01, 5.65, 7.33], [8.28, 6.53, 3.3], [10.05, 2.36, 0.43], [1.48, 8.66, 3.13], [3.12, 10.49, 5.02], [6.16, 2.94, 6.66], [0.11, 3.45, 8.58], [5.78, 0.31, 10.35], [7.36, 3.43, 9.3], [6.72, 5.66, 0.42], [7.78, 0.32, 6.42], [3.94, 10.29, 1.83], [2.76, 7.0, 4.8]], "Hf": [[2.37, 2.52, 2.23], [7.57, 8.28, 8.6], [10.57, 7.99, 9.89], [9.54, 8.79, 5.31], [0.59, 4.8, 4.08], [8.56, 5.17, 6.33], [3.68, 3.95, 9.02], [5.38, 3.03, 1.04], [9.58, 5.15, 0.92], [5.29, 1.57, 4.17]], "Nb": [[2.07, 8.58, 7.58], [1.3, 0.0, 0.35], [8.17, 1.6, 2.59], [8.7, 0.51, 9.49], [4.38, 7.74, 10.37], [5.26, 6.97, 7.04], [3.76, 1.16, 7.67], [5.45, 4.78, 3.72], [6.13, 8.98, 4.05], [0.14, 1.77, 5.39]], "O": [[2.32, 9.34, 1.74], [0.66, 8.78, 6.44], [0.31, 2.37, 7.14], [9.12, 3.3, 1.67], [4.97, 0.38, 8.76], [8.04, 4.75, 10.26], [5.06, 8.91, 2.6], [2.66, 2.09, 8.77], [8.74, 0.91, 0.9], [3.21, 7.55, 9.02], [5.49, 8.39, 8.18], [0.84, 7.11, 8.27], [9.01, 2.56, 9.36], [4.54, 5.43, 7.77], [6.7, 2.79, 2.91], [4.88, 2.83, 7.82], [3.03, 10.1, 6.9], [7.7, 9.16, 6.53], [1.32, 2.88, 4.08], [5.57, 7.57, 5.21], [6.7, 1.53, 5.77], [7.39, 3.81, 7.5], [5.67, 4.31, 9.99], [9.36, 9.47, 8.73], [7.92, 6.34, 1.58], [7.16, 6.57, 7.32], [5.35, 0.93, 1.43], [5.05, 10.2, 5.02], [10.02, 4.9, 7.68], [4.54, 9.54, 0.2], [9.42, 0.3, 5.8], [10.57, 9.35, 0.79], [7.03, 0.24, 3.51], [1.73, 6.85, 3.22], [1.58, 9.5, 9.3], [7.19, 9.85, 10.0], [2.69, 8.8, 4.43], [4.03, 5.85, 4.16], [8.85, 7.15, 9.65], [1.43, 0.55, 5.16], [3.24, 7.42, 6.51], [3.49, 3.38, 0.45], [7.19, 5.46, 4.3], [1.62, 4.47, 2.19], [3.48, 0.69, 3.34], [3.51, 6.6, 0.96], [6.14, 7.08, 10.18], [6.6, 2.01, 10.21], [9.82, 5.7, 2.95], [5.76, 4.97, 1.82], [9.42, 6.76, 5.54], [9.5, 1.64, 3.75], [1.86, 4.47, 8.3], [0.22, 3.85, 10.35], [3.86, 1.57, 5.74], [7.92, 8.19, 3.84], [1.53, 5.77, 5.61], [0.58, 6.53, 0.6], [7.7, 0.94, 8.02], [0.69, 1.6, 1.52], [2.92, 0.91, 0.84], [10.51, 9.03, 3.67], [9.73, 3.93, 5.17], [5.48, 3.59, 5.19], [0.06, 1.0, 9.81], [4.28, 3.14, 2.98]]}}, "density": {"method": "The volume that VASP's r²SCAN+rVV10 gave after the learned potential's quench.", "known_error": "It was 4% from the measured density (root mean square) in 45 oxide glasses and dense films.", "g_per_cm3": 5.78}, "thermal_conductivity": {"method": "Calculated by the harmonic theory of Allen and Feldman, in r²SCAN+rVV10 without spin, by our plane-wave PAW DFT code. That relaxed the cell's atoms again at its volume, to 0.003 eV/Å, and found its force constants by perturbation theory, at 500 eV and Γ. They were interpolated to 4×4×4 wavevectors, with the long-ranged forces of the Born charges. A mode's diffusivity sums its couplings to the others by the heat flux, and we gave that sum's delta function a Gaussian's standard deviation of 1.3 meV, which is four spacings of the lower half of the modes. The modes have Bose–Einstein statistics, and the structure is frozen at every temperature. Anharmonicity, the long free paths of sound waves, any electrons' heat and a film's interfaces are left out.", "known_error": "It usually reads low, and it failed its check on films. For about 55 bulk oxide glasses at room temperature, it gave a median 0.8 of the measured value, and 0.65 to 1.1 for eight in ten. About a quarter of those were measured as diffusivities, which we multiplied by our own heat capacities. For 19 oxide and nitride films the median was 0.8 too, but that range was 0.5 to 1.6, and it predicted the changes between one laboratory's films no better than assuming none. In–Zn and In–Ga–Zn oxides read 0.45 to 0.75, and no oxide of Hf or Zr could be checked. Other temperatures are nearly unchecked, and the cold values can be much lower still, as Si₃N₄'s was at 100 K.", "at_300_k_w_per_m_k": 0.91, "along_x_y_and_z_at_300_k_w_per_m_k": [0.908, 0.882, 0.94], "by_temperature_w_per_m_k": {"100 K": 0.404, "150 K": 0.589, "200 K": 0.73, "250 K": 0.834, "300 K": 0.91, "400 K": 1.01, "500 K": 1.07, "600 K": 1.1}}, "dielectric_response": {"method": "Perturbation theory in r²SCAN+rVV10 by our DFT code, on a shifted 2×2×2 mesh, with the ions' part from the harmonic modes at Γ. One soft mode can dominate that part in a cell.", "known_error": "These weren't themselves checked against measurements. In 356 oxide cells both constants were a median 2% above those of a method in VASP, whose static constant erred by about 25% against measured oxides. That one was 1.6 to 1.8 times too high for five of nine films with much La or Zr, and only 0.4 to 0.6 of the four highest measured constants, those of Nb₂O₅, SrTa₂O₆, LaLuO₃ and a bismuth borate.", "electronic_dielectric_constant": 4.02, "static_dielectric_constant": 17.0, "mean_born_charges_e": {"Al": 3.13, "Hf": 4.91, "Nb": 5.6, "O": -2.26}}, "run_times": ["r²SCAN+rVV10 relaxation, perturbation theory with a field and Allen–Feldman sums in our DFT code (100 atoms): 527 s on 16 vCPUs (AMD EPYC)."]}